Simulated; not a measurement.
{"formula": "AgCuS", "space_group": "Cmcm", "property": "electric field gradients and quadrupole couplings", "method": {"name": "r²SCAN", "program": "dft", "known_error": "In our tests on 74 crystals, 83 quadrupole couplings of various elements lay typically 10% from the measured ones, and within 25% four times in five, though small ones can be far off."}, "notes": ["The gradients are for atoms at rest. Vzz is the tensor's principal value of largest size. A coupling is the size of eQVzz/h, for the isotope's tabulated quadrupole moment Q (Stone, IAEA, INDC(NDS)-0833, 2021).", "The remaining notes are on the crystal's structure and ground state.", "r²SCAN puts Cu's and Ag's filled d levels too high, so such a compound's gap is typically 0.6 to 1.1 eV too narrow, and can close."], "values": {"sites": {"Ag": {"Vzz_1e21_V_per_m2": -15.3, "asymmetry": 0.19}, "Cu": {"Vzz_1e21_V_per_m2": 11.6, "asymmetry": 0.09, "Vzz_axis": "along c", "isotope": "63Cu", "quadrupole_coupling_size_MHz": 61.5, "highest_NQR_line_MHz": 30.8}, "S": {"Vzz_1e21_V_per_m2": -4.28, "asymmetry": 0.75, "isotope": "33S", "quadrupole_coupling_size_MHz": 7.18, "highest_NQR_line_MHz": 3.91}}}, "structure": {"cell": {"a": 3.93, "b": 6.767, "c": 8.273}, "sites": [["Ag", "4a", 0, 0, 0], ["Cu", "4c", 0, 0.4708, 0.25], ["S", "4c", 0, 0.8072, 0.25]], "relaxed_in": "r²SCAN", "starting_structure": "a measured one from the Crystallography Open Database"}, "ground_state": {"method": "r²SCAN", "program": "dft", "energy_above_hull_meV_per_atom": 17, "magnetic_order": "none"}, "notes_on_the_results": {"notes": ["By Löwdin's projections, Cu's d orbitals hold 9.80 electrons, and dxy + dx²−y² − (dxz + dyz)/2 − dz² is +0.01, with z along the axis of Vzz. These counts move charge from anions to cations, so they compare only between sites with like neighbours, and to about 0.03 electron. A positive imbalance makes Vzz more positive, but uneven p orbitals, which aren't counted, often outweigh it.", "The remaining notes are on the crystal's structure and ground state.", "The crystal's relaxation began in space group Cmc2_1 with 6 atoms in the primitive cell, and ended within 0.03 Å of the higher symmetry of space group Cmcm."]}, "run_times": {"this_property": ["r²SCAN single point with electric field gradients (6 atoms, 384 k-points): 18 s on 4 vCPUs (AMD EPYC).", "r²SCAN single point (6 atoms, 384 k-points): 20 s on 4 vCPUs (AMD EPYC).", "Together these used 2.5 vCPU-minutes."]}}